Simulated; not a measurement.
{"formula": "KCr4O8", "space_group": "I4/m", "property": "relaxed structure and formation energy", "method": {"name": "r²SCAN+U (U = 1 eV on Cr)", "program": "dft", "known_error": "On oxides and halides with a U in our tests, it missed measured formation enthalpies by 0.03 eV per atom and volumes by 1% on average. Its competing phases and elements may have used any of our builds. Put on one zero, their energies agreed within 0.13 meV per atom in nine of ten, but about one magnetic run in fifty ended in another state."}, "notes": ["A learned potential took the relaxation's first steps, and DFT finished it. No distortion of lower symmetry was looked for, except any that an order of spins or orbitals brings, so the crystal may be unstable against one.", "The hull is built from a list of measured and predicted phases of these elements, in the same method. Most of those were relaxed by a learned potential and then loosely by DFT, which in a few left the potential's cell as it was.", "The energies of the metals with a U, and of O₂, F₂ and Cl₂, each have a shift that is fitted to measured formation enthalpies.", "A label such as O1 counts that element's sites, in the structure's order.", "The formation energy is relative to bcc K, Cr's fitted energy and O₂'s fitted energy.", "r²SCAN+U can choose the wrong magnetic order, or give one to a crystal that really has none."], "caution": "Some of these results are doubtful; see the notes after them.", "structure": {"cell": {"a": 9.766, "c": 2.945}, "sites": [["K", "2a", 0, 0, 0], ["Cr", "8h", 0.1524, 0.3361, 0], ["O", "8h", 0.0396, 0.6626, 0], ["O", "8h", 0.2975, 0.6542, 0]], "relaxed_in": "r²SCAN+U (U = 1 eV on Cr)", "before_relaxation": {"source": "a calculated one from the Materials Project", "space_group": "I4/m", "cell": {"a": 9.948, "c": 3.007}, "sites": [["K", "2a", 0, 0, 0], ["Cr", "8h", 0.1519, 0.3354, 0], ["O", "8h", 0.0397, 0.6627, 0], ["O", "8h", 0.2977, 0.6546, 0]]}}, "values": {"formation_energy_eV_per_atom": -2.186, "energy_above_hull_meV_per_atom": 8, "band_gap_eV": 0.0, "states_at_fermi_level_per_eV_per_atom": 0.22, "unenhanced_sommerfeld_coefficient_mJ_per_K2_per_mol_of_atoms": 0.52, "density_g_per_cm3": 4.43, "volume_Å3_per_atom": 10.8, "magnetic_order": "ferromagnetic", "kind_of_order_is_decided_in_this_method": true, "net_moment_μB_per_formula_unit": 9.0, "dimensions_of_bonding": 3, "is_polar": false, "nearest_neighbours_Å": {"Cr–O": 1.87, "K–O": 2.89}, "neighbours": {"K": "12 O (8 at 2.89 and 4 at 3.32 Å) and 2 K at 2.95 Å", "Cr": "6 O at 1.87 to 1.97 Å [CrO₆ octahedron, angles 81 to 101°]", "O1": "3 Cr (1 at 1.87 and 2 at 1.91 Å) and 1 K at 3.32 Å", "O2": "3 Cr (1 at 1.93 and 2 at 1.97 Å) and 2 K at 2.89 Å"}, "shortest_distances_of_other_pairs_Å": {"Cr–Cr": 2.94, "K–Cr": 3.6}, "lowest_mixture_of_other_formulas": [{"formula": "Cr2O3", "space_group": "R-3c", "share_of_atoms": 0.385, "formation_energy_eV_per_atom": -2.375, "structure_is_from": "the Materials Project"}, {"formula": "CrO2", "space_group": "P4_2/mnm", "share_of_atoms": 0.346, "formation_energy_eV_per_atom": -2.077, "structure_is_from": "the Materials Project"}, {"formula": "K2CrO4", "space_group": "Pnma", "share_of_atoms": 0.269, "formation_energy_eV_per_atom": -2.085, "structure_is_from": "the Materials Project"}], "energy_above_that_mixture_meV_per_atom": 8}, "measured": ["The measured magnetic order is ferromagnetic, at low temperature (quoted by Arévalo‐López et al., Advanced Science, 2025).", "The measured Curie temperature is 180 K (quoted by Arévalo‐López et al., Advanced Science, 2025).", "A real order can be non-collinear, or repeat over a longer distance than any of the few arrangements that are calculated.", "Measured: saturation moment per atom 0.68 μB."], "notes_on_the_results": {"notes": ["The states at the Fermi level are averaged over about 0.1 eV. Its bands overlap so little that this average may be what gives it most of them, so they and the Sommerfeld coefficient are only rough.", "Through its 6 O, Cr shares edges with 4 Cr, and corners with 4 Cr (Cr–O–Cr 129°). That count leaves out K.", "Learned potentials relaxed some other structures of this formula and put them higher, and DFT didn't calculate them. The nearest is in space group C2/m, and is estimated to lie about 100 meV per atom higher.", "The relaxed crystal is itself among the listed phases, one from the Materials Project, and the Materials Project or the COD lists a sample in its space group.", "Occupations of the d shells' natural orbitals, out of 1 for each spin, with U = 1 eV on Cr: Cr, majority 0.97, 0.89, 0.70, 0.40, 0.37 and minority 0.29, 0.28, 0.13, 0.12, 0.10.", "The electrons with a U may settle in several states, and this is the lowest that a search found in this cell.", "It has no gap, as the valence and conduction bands overlap, by at least 0.13 eV.", "The crystal comes out as a metal with its U, which suits insulators: a U favours moments, and an order of charges or orbitals that would open a gap can be missed."]}, "run_times": {"relaxation_and_ground_state": ["r²SCAN+U single point, 15 runs (13 atoms): from 9 s (40 k-points, spin-polarised, light settings) to 20 s (81 k-points, spin-polarised) on 4 vCPUs (AMD EPYC), summing to 3.3 min.", "r²SCAN+U single point, 17 runs (spin-polarised): from 10 s (13 atoms, 192 k-points, light settings) to 1.7 min (26 atoms, 160 k-points) on 16 vCPUs (AMD EPYC), summing to 7.2 min.", "r²SCAN+U search for the lowest filling of the orbitals, 2 runs (13 atoms, 24 k-points, spin-polarised, light settings): 8 to 17 s each on 4 vCPUs (AMD EPYC).", "r²SCAN+U relaxation, 4 runs (spin-polarised): from 17 s (13 atoms, 324 k-points, 6 steps) to 4.8 min (26 atoms, 160 k-points, 13 steps) on 16 vCPUs (AMD EPYC), summing to 8.6 min.", "r²SCAN+U single point with band energies, 5 runs (13 atoms, 625 k-points, spin-polarised): from 13 s (bands at 22 k-points) to 31 s (bands at 406 k-points) on 16 vCPUs (AMD EPYC), summing to 2.0 min.", "Together these used 5.0 vCPU-hours."]}}